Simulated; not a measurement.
{"material": "amorphous Zr₆₉Ca₁₉B₇P₅", "nominal_atomic_percent": {"B": 7.0, "Ca": 19.0, "P": 5.0, "Zr": 69.0}, "how_its_cells_were_made": "The learned potential PET-MAD-S 1.6 cooled 6 melts of about 100 atoms (starting temperature 3600 to 4100 K) at 99 to 110 K/ps, with its pressure corrected to DFT's, to 45% of their starting temperature, and then to 300 K in a few ps. VASP, in r²SCAN at one k-point, without spin, then relaxed each glass's atoms and volume at 0 K. So fast a quench leaves more disorder than a real glass has, and the composition may really crystallise or unmix.", "caution": "Some of these results are doubtful; see the notes after them.", "cells": 6, "density": {"method": "The volume that VASP's r²SCAN gave after the learned potential's quench.", "known_error": "Against 31 measured amorphous metals it was 3% high on average, and its root-mean-square error in a change was 9%.", "g_per_cm3": 4.96}, "resistivity": {"method": "Calculated by the Kubo–Greenwood formula, in r²SCAN without spin, by our plane-wave PAW DFT code, at 500 eV on a shifted 3×3×3 mesh. The formula's delta function is broadened to a half-width of 0.1 eV at 1/e of its height. The cells' conductivities are averaged over the axes and then over the cells. The structure is VASP's relaxed one, with no thermal motion, so the temperature enters only by the Fermi function. Spin–orbit coupling, localisation beyond the cell, and a real sample's impurities, voids and surfaces are left out.", "known_error": "It narrowly missed our bar on 93 measured amorphous metals with under 40% of Mn, Fe and Co. It was about 10% low on average, and the root-mean-square error of the logarithm was 26% (32% among films), against 53% for one constant. By a split made afterwards, the 71 that are based on transition metals give 21% against 28%, with 83% of clearly different pairs in the right order, where our bar is 85%. All ten that measure over 300 µΩ cm came out at 0.4 to 0.7 of that. Only one of the 93 held nitrogen, and none was a boride or phosphide of an early transition metal.", "numerical_tests": "In tests on other cells, a 4×4×4 mesh moved seven resistivities by −2 to +7%. In PBEsol, 200 atoms moved three glasses' by about 1%, and raised a better conductor's by 19%. Our own sum on VASP's matrix elements agreed within 3% in three cells, in r²SCAN and PBEsol.", "cautions": ["Some of these results are doubtful; see the notes after them."], "at_300_k_microohm_cm": 210.0, "its_standard_error_over_the_cells": 5.0, "by_cell_microohm_cm": {"1": 197.0, "2": 219.0, "3": 210.0, "4": 201.0, "5": 211.0, "6": 228.0}, "at_other_broadenings_microohm_cm": {"0.05 eV": 214.0, "0.2 eV": 203.0, "0.4 eV": 192.0}, "notes_on_the_results": {"cautions": ["In cells 4, 5 and 6, the program found no broadening at which the conductivity is level at 300 K.", "The ten checked alloys that were calculated at over 200 µΩ cm came out at 0.5 to 1.4 of their measured values, and mostly too low."]}}, "thermal_conductivity": {"method": "The electrons' part is from the same Kubo–Greenwood sums, in r²SCAN without spin, by our plane-wave PAW DFT code. The vibrations' part is by the harmonic theory of Allen and Feldman, in r²SCAN without spin, by our plane-wave PAW DFT code. That relaxed the atoms of cells 1 and 2 again, and found the force constants by perturbation theory, at 500 eV and Γ with the levels smeared by 0.2 eV. They were interpolated to 4×4×4 wavevectors, and the theory's delta function was given a standard deviation of 0.46 to 0.47 meV. The structure is frozen at every temperature. Anharmonicity and the long free paths of sound waves are left out.", "known_error": "It failed our check on 17 totals from laboratories, with a root-mean-square error of the logarithm of 44%, against 42% for a guess from one resistivity for all. Without one paper's three Fe–Sn films, whose values are indirect, those are 27 and 39%. By a split made afterwards, the seven non-magnetic ones, all bulk glasses of Zr or Pd, give 9 and 15%, but are too few to judge by. The electrons' part has the resistivity's error. In five non-magnetic glasses the vibrations' part was 0.4 to 0.8 of what the measured total leaves after the Wiedemann–Franz law. Only room temperature was compared.", "cautions": ["Some of these results are doubtful; see the notes after them."], "total_at_300_k_w_per_m_k": 3.97, "electrons_part_at_300_k_w_per_m_k": 3.49, "their_lorenz_number_v2_per_k2": 2.45e-08, "vibrations_part_at_300_k_w_per_m_k": 0.48, "total_by_temperature_w_per_m_k": {"100 K": 1.56, "150 K": 2.18, "200 K": 2.78, "250 K": 3.37, "300 K": 3.97, "400 K": 5.18, "500 K": 6.41, "600 K": 7.66}, "notes_on_the_results": {"cautions": ["In cells 1 and 2, some interpolated modes away from Γ are imaginary, and are left out."]}}, "thermopower": {"method": "The same Kubo–Greenwood sums, in r²SCAN without spin, by our plane-wave PAW DFT code.", "known_error": "It isn't converged in the mesh or the broadening, and halving or doubling that flipped its sign in about a third of 270 alloys. In three papers' nine glasses, eight of them based on Ca or Ga, its sign was right, and its root-mean-square error was 4 µV/K, against 6 for guessing zero. It didn't follow their changes with composition.", "at_300_k_microvolt_per_k": 0.7, "its_standard_error_over_the_cells": 1.0, "at_other_broadenings_microvolt_per_k": {"0.05 eV": 0.1, "0.2 eV": 1.1}}, "density_of_states": {"method": "Our sums over the same levels, in r²SCAN without spin, by our plane-wave PAW DFT code, each broadened by exp(−x²/s²) with s = 0.15 eV, and counting both spins.", "known_error": "It wasn't checked against measurements. A measured Sommerfeld coefficient is larger than the bare one, by the electrons' coupling to vibrations and spins.", "at_the_fermi_level_per_ev_and_atom": 0.97, "bare_sommerfeld_coefficient_mj_per_k2_and_mole_of_atoms": 2.3, "by_depth_below_the_fermi_level_per_ev_and_atom": {"0.5 eV": 1.15, "1 eV": 1.16, "1.5 eV": 1.05, "2 eV": 0.88, "2.5 eV": 0.6, "3 eV": 0.44, "3.5 eV": 0.3, "4 eV": 0.3, "4.5 eV": 0.31, "5 eV": 0.03, "5.5 eV": 0.02, "6 eV": 0.0, "6.5 eV": 0.06, "7 eV": 0.16, "7.5 eV": 0.02, "8 eV": 0.0}}, "thermodynamics": {"method": "Our harmonic sums over the modes of cells 1 and 2, in r²SCAN without spin, by our plane-wave PAW DFT code, at constant volume and with no part for electrons or spins.", "known_error": "They weren't checked against measurements. They leave out anharmonicity, expansion, the glass transition and the configurational entropy.", "heat_capacity_j_per_g_k": {"100 K": 0.232, "150 K": 0.279, "200 K": 0.302, "250 K": 0.314, "300 K": 0.322, "400 K": 0.33, "500 K": 0.334, "600 K": 0.336}, "vibrational_entropy_at_300_k_j_per_k_and_mole_of_atoms": 37.0, "zero_point_energy_mev_per_atom": 29.1}, "notes_on_the_results": {"caution": ["Some or all of this alloy's cells have partly unmixed, into domains about as wide as a cell. So the values can depend on the cell's size, and needn't be a uniform glass's."]}, "run_times": ["r²SCAN ground state and Kubo–Greenwood sums in our DFT code, 6 runs (100 atoms): 398 to 564 s each on 16 vCPUs (AMD EPYC).", "r²SCAN relaxation, perturbation theory and Allen–Feldman sums in our DFT code, 2 runs (100 atoms): 3,622 to 3,687 s each on 16 vCPUs (AMD EPYC)."]}